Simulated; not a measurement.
{"formula": "K2CaMgBi2", "space_group": "P-4m2", "property": "Bader charges", "method": {"name": "r²SCAN+rVV10, with Bader's analysis of the density", "program": "our DFT code", "known_error": "In our tests on over 100 crystals, our DFT code's and VASP's mean charges of an element differed by 0.01 e in the median, and by about 0.3 e at most, in perchlorates, where our DFT code's match a calculation with all the electrons."}, "notes": ["A Bader charge is not an oxidation state: in a salt it's usually smaller, and in an alloy it also counts how the atoms share the space.", "Our own script averages the atoms' charges, and gives any maximum of the density on a bond between two like atoms of a non-metal or metalloid to those atoms.", "The values leave out spin–orbit coupling.", "The remaining notes are on the crystal's structure and ground state.", "The ground state's two gaps alone don't show whether spin–orbit coupling has inverted the bands.", "Without spin–orbit coupling, the gap in r²SCAN+rVV10 of a compound of Pb, Bi or Po can be far wider than the real one, as it is in PbTe and Bi₂Te₃.", "With spin–orbit coupling a gap in r²SCAN+rVV10 is usually too narrow, unless the bands are inverted, so it needn't be nearer the real one than the gap without."], "values": {"mean_charges_e": {"K": 0.75, "Ca": 1.33, "Mg": 1.39, "Bi": -2.12}, "mean_basin_volumes_Å3": {"K": 25.8, "Ca": 15.9, "Mg": 10.5, "Bi": 69.8}}, "structure": {"cell": {"a": 5.086, "c": 8.408}, "sites": [["K", "2g", 0, 0.5, 0.3567], ["Ca", "1a", 0, 0, 0], ["Mg", "1b", 0.5, 0.5, 0], ["Bi", "2g", 0, 0.5, 0.788]], "relaxed_in": "r²SCAN+rVV10", "starting_structure": "a calculated one from the Open Quantum Materials Database"}, "ground_state": {"method": "r²SCAN+rVV10", "program": "our DFT code", "energy_above_hull_meV_per_atom": 4, "magnetic_order": "none"}, "run_times": {"this_property": ["Our DFT code, r²SCAN+rVV10 single point with Bader charges (6 atoms, 192 k-points): 21 s on 4 vCPUs (Intel Xeon)."]}}